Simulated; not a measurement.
{"formula": "Rb2CuBrCl3", "space_group": "Aea2", "property": "band gap", "method": {"name": "HSE06, without phonons or spin–orbit coupling", "program": "dft", "known_error": "In our tests on 44 magnetic insulators of 3d metals, HSE06 missed the measured gap, mostly an edge of absorption, by 0.7 eV on average, and was usually too wide."}, "notes": ["Whether the gap is direct is judged in the zone of the magnetic cell, which is twice as large as the crystal's primitive cell and folds its bands.", "The remaining notes are on the crystal's structure and ground state.", "r²SCAN+rVV10 can choose the wrong magnetic order, or give one to a crystal that really has none."], "caution": "The crystal's structure or ground state is in some doubt; see the notes after the results.", "values": {"band_gap_eV": 2.44, "gap_type": "indirect, but nearly direct", "least_direct_gap_eV": 2.46, "sizes_of_the_largest_moments_within_atomic_spheres_μB": {"Cu": 0.64}}, "structure": {"cell": {"a": 7.079, "b": 7.079, "c": 15.933}, "sites": [["Rb", "4a", 0, 0, 0], ["Rb", "4a", 0, 0, 0.274], ["Cu", "4a", 0, 0, 0.6312], ["Br", "4a", 0, 0, 0.7904], ["Cl", "4a", 0, 0, 0.4833], ["Cl", "8b", 0.2263, 0.2263, 0.634]], "relaxed_in": "r²SCAN+rVV10", "starting_structure": "a calculated one from the Materials Project"}, "ground_state": {"method": "r²SCAN+rVV10", "program": "dft", "energy_above_hull_meV_per_atom": 2, "band_gap_eV": 0.74, "magnetic_order": "antiferromagnetic", "kind_of_order_is_decided_in_this_method": false}, "notes_on_the_results": {"notes": ["The remaining notes are on the crystal's structure and ground state.", "The magnetic order is undecided, since the lowest states are too close to rank with confidence."]}, "run_times": {"this_property": ["HSE06 single point with band energies (28 atoms, 8 k-points, bands at 6 k-points, spin-polarised): 2.8 min on 32 vCPUs (Intel Xeon)."]}}